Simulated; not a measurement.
{"formula": "PtInGa", "space_group": "Pnma", "property": "Bader charges", "method": {"name": "r²SCAN, with Bader's analysis of the density", "program": "our DFT code", "known_error": "In our tests on over 100 crystals, our DFT code's and VASP's mean charges of an element differed by 0.01 e in the median, and by about 0.3 e at most, in perchlorates, where our DFT code's match a calculation with all the electrons."}, "notes": ["A Bader charge is not an oxidation state: in a salt it's usually smaller, and in an alloy it also counts how the atoms share the space.", "Our own script averages the atoms' charges, and gives any maximum of the density on a bond between two like atoms of a non-metal or metalloid to those atoms.", "Electrons between the atoms, as in an electride, count as an atom's unless the density has a maximum there.", "The values leave out spin–orbit coupling."], "structure": {"cell": {"a": 8.858, "b": 4.357, "c": 6.128}, "sites": [["Pt", "4c", 0.1202, 0.25, 0.2213], ["In", "4c", 0.3768, 0.25, 0.9902], ["Ga", "4c", 0.3705, 0.25, 0.4876]], "relaxed_in": "r²SCAN", "starting_structure": "a calculated one from the Alexandria database"}, "values": {"mean_charges_e": {"Pt": -1.33, "In": 0.72, "Ga": 0.61}, "mean_basin_volumes_Å3": {"Pt": 24.8, "In": 18.8, "Ga": 15.5}}, "ground_state": {"method": "r²SCAN", "program": "our DFT code", "energy_above_hull_meV_per_atom": 38, "magnetic_order": "none"}, "run_times": {"this_property": ["Our DFT code, r²SCAN single point with Bader charges (12 atoms, 360 k-points): 57 s on 4 vCPUs (AMD EPYC)."]}}